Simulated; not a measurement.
{"formula": "Gd5CoSb2", "space_group": "Pnma", "property": "Mössbauer parameters", "of": {"nucleus": "155Gd"}, "method": {"name": "r²SCAN+rVV10", "program": "dft", "known_error": "In our tests its isomer shifts missed 17 measured ones by 0.02 mm/s on average, of a range of 0.7."}, "notes": ["The parameters are for atoms at rest. Velocities are for the γ ray of 86.5 keV. The coupling is eQVzz, for the ground level's tabulated quadrupole moment Q of +1270 mb (Stone, IAEA, INDC(NDS)-0833, 2021). A site's number counts its element's sites in the structure's order.", "The isomer shift is against a source in SmPd₃, from the density at the nucleus by a straight line that is fitted to the measured shifts of 17 sites. Thirteen of those sites are in closely related silicides, and none is in an oxide. In our tests on three metals, Vzz was 0.4 to 1.6 times the measured one.", "Spin–orbit coupling is left out, which can move the gradients at and beside Gd and Sb. In our tests it moved some heavy elements' by next to nothing, and Bi's in Bi₂Se₃ by over half.", "The gradients are those of the magnetic state, whose order, uneven filling of the orbitals or slight distortion can give a site a gradient or an asymmetry that the structure's symmetry forbids.", "Where the asymmetry is near 1, the signs and Vzz's axis say little.", "The remaining notes are on the crystal's structure and ground state.", "r²SCAN+rVV10 can give a metal moments that are too large, or that the real one lacks, and can choose the wrong order."], "values": {"sites": {"Gd1": {"isomer_shift_mm_per_s": 0.33, "quadrupole_coupling_mm_per_s": 1.8, "Vzz_1e21_V_per_m2": 4.1, "asymmetry": 0.92, "Vzz_axis": "along b"}, "Gd2": {"isomer_shift_mm_per_s": 0.43, "quadrupole_coupling_mm_per_s": -1.45, "Vzz_1e21_V_per_m2": -3.29, "asymmetry": 0.52, "Vzz_axis": "along a"}, "Gd3": {"isomer_shift_mm_per_s": 0.41, "quadrupole_coupling_mm_per_s": 1.34, "Vzz_1e21_V_per_m2": 3.05, "asymmetry": 0.93, "Vzz_axis": "along b"}, "Gd4": {"isomer_shift_mm_per_s": 0.26, "quadrupole_coupling_mm_per_s": -3.99, "Vzz_1e21_V_per_m2": -9.07, "asymmetry": 0.52, "Vzz_axis": "at 37° to its shortest bond (to Co)"}}, "mean_isomer_shift_mm_per_s": 0.34}, "structure": {"cell": {"a": 12.084, "b": 9.003, "c": 7.922}, "sites": [["Gd", "4c", 0.0022, 0.25, 0.0529], ["Gd", "4c", 0.1933, 0.25, 0.6198], ["Gd", "4c", 0.2947, 0.25, 0.1524], ["Gd", "8d", 0.067, 0.5416, 0.3145], ["Co", "4c", 0.015, 0.25, 0.4183], ["Sb", "8d", 0.1731, 0.0083, 0.9253]], "relaxed_in": "r²SCAN+rVV10", "starting_structure": "a calculated one from the Open Quantum Materials Database"}, "ground_state": {"method": "r²SCAN+rVV10", "program": "dft", "energy_above_hull_meV_per_atom": 0, "magnetic_order": "ferrimagnetic"}, "notes_on_the_results": {"notes": ["No hyperfine field is given, since in our tests at Eu and Gd its contact part was 3 to 8 times the whole measured field."]}, "run_times": {"this_property": ["r²SCAN+rVV10 single point with electric field gradients, 2 runs (32 atoms, spin-polarised): 3.2 min (72 k-points) and 11 min (120 k-points) on 16 vCPUs."]}}